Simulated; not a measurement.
{"formula": "Ag2CdSnTe3S", "space_group": "Cm", "property": "relaxed structure and formation energy", "method": {"name": "r²SCAN+rVV10", "program": "dft", "known_error": "On compounds with a large volume per atom in our tests, it missed measured formation enthalpies by 0.06 eV per atom and volumes by 1.7% on average. Its competing phases and elements may have used any of our builds. Put on one zero, their energies agreed within 0.13 meV per atom in nine of ten, but about one magnetic run in fifty ended in another state."}, "notes": ["A learned potential took the relaxation's first steps, and DFT finished it. No distortion of lower symmetry was looked for, except any that an order of spins or orbitals brings, so the crystal may be unstable against one.", "The values with spin–orbit coupling rest on a further run, with no atom moved. All the others leave it out.", "The hull is built from a list of measured and predicted phases of these elements, in the same method. Most of those were relaxed by a learned potential and then loosely by DFT, which in a few left the potential's cell as it was.", "In our tests the cohesive energies of 22 transition metals missed by 0.4 eV per atom on average, and a compound carries its elements' errors in proportion.", "A label such as Te1 counts that element's sites, in the structure's order.", "The formation energy is relative to fcc Ag, hcp Cd, grey Sn, trigonal Te and orthorhombic S₈.", "Our list of phases has no other structure of this formula, so none was compared.", "Its two gaps alone don't show whether spin–orbit coupling has inverted the bands.", "r²SCAN+rVV10 puts Cu's and Ag's filled d levels too high, so such a compound's gap is typically 0.6 to 1.1 eV too narrow, and can close."], "caution": "Some of these results are doubtful; see the notes after them.", "values": {"formation_energy_eV_per_atom": -0.263, "energy_above_hull_meV_per_atom": 53, "cohesive_energy_eV_per_atom": 2.98, "band_gap_eV": 0.24, "gap_is_direct": false, "least_direct_gap_eV": 0.26, "density_g_per_cm3": 5.83, "volume_Å3_per_atom": 30.69, "magnetic_order": "none", "formation_energy_with_spin_orbit_eV_per_atom": -0.258, "band_gap_with_spin_orbit_eV": 0.15, "least_direct_gap_with_spin_orbit_eV": 0.19, "dimensions_of_bonding": 3, "is_polar": true, "nearest_neighbours_Å": {"Sn–S": 2.46, "Ag–S": 2.5, "Cd–S": 2.59, "Ag–Te": 2.76, "Sn–Te": 2.76}, "neighbours": {"Ag": "1 S at 2.50 Å and 3 Te (1 at 2.76 and 2 at 2.79 Å) [AgSTe₃ tetrahedron, angles 98 to 118°]", "Cd": "1 S at 2.59 Å and 3 Te (2 at 2.83 and 1 at 2.85 Å) [CdSTe₃ tetrahedron, angles 105 to 113°]", "Sn": "1 S at 2.46 Å and 3 Te (2 at 2.76 and 1 at 2.79 Å) [SnSTe₃ tetrahedron, angles 106 to 114°]", "Te1": "1 Sn at 2.79 Å, 2 Ag at 2.79 Å and 1 Cd at 2.85 Å", "Te2": "2 Ag at 2.76 and 2.79 Å, 1 Sn at 2.76 Å and 1 Cd at 2.83 Å", "S": "1 Sn at 2.46 Å, 2 Ag at 2.50 Å and 1 Cd at 2.59 Å"}, "shortest_distances_of_other_pairs_Å": {"Ag–Ag": 3.97}, "lowest_mixture_of_other_formulas": [{"formula": "AgSnTe2", "space_group": "R-3m", "share_of_atoms": 0.5, "formation_energy_eV_per_atom": -0.208, "structure_is_by_analogy": true}, {"formula": "CdS", "space_group": "P6_3mc", "share_of_atoms": 0.25, "formation_energy_eV_per_atom": -0.786, "structure_is_from": "the Materials Project"}, {"formula": "Ag2Te", "space_group": "P2_1/c", "share_of_atoms": 0.188, "formation_energy_eV_per_atom": -0.081, "structure_is_from": "the Materials Project"}, {"formula": "Te", "share_of_atoms": 0.062}], "energy_above_that_mixture_meV_per_atom": 53}, "structure": {"cell": {"a": 8.717, "b": 8.92, "c": 7.634, "beta": 124.19}, "sites": [["Ag", "4b", 0, 0.2223, 0], ["Cd", "2a", 0.4851, 0, 0.4593], ["Sn", "2a", 0.0106, 0, 0.4704], ["Te", "2a", 0.6248, 0, 0.2001], ["Te", "4b", 0.1201, 0.2478, 0.7316], ["S", "2a", 0.1262, 0, 0.2415]], "relaxed_in": "r²SCAN+rVV10", "before_relaxation": {"source": "a calculated one from the Open Quantum Materials Database", "space_group": "Cm", "cell": {"a": 8.924, "b": 9.09, "c": 7.699, "beta": 124.76}, "sites": [["Ag", "4b", 0, 0.2253, 0], ["Cd", "2a", 0.4723, 0, 0.4616], ["Sn", "2a", 0.001, 0, 0.47], ["Te", "2a", 0.6145, 0, 0.203], ["Te", "4b", 0.1204, 0.2481, 0.7354], ["S", "2a", 0.1139, 0, 0.2376]]}}, "notes_on_the_results": {"notes": ["With a gap as narrow as this crystal's, r²SCAN+rVV10 can put the wrong valley lowest, as it does in Ge.", "Through its 3 Te and 1 S, Ag shares corners with 4 Ag (Ag–S/Te–Ag 105 to 125°), 4 Cd and 4 Sn. Through its 3 Te and 1 S, Cd shares corners with 8 Ag and 4 Sn. Through its 3 Te and 1 S, Sn shares corners with 8 Ag and 4 Cd.", "No moments survive from a start with parallel spins.", "The band gap is indirect, from a point near k = (0, 0.14, 0) to Γ. At their nearest, the two edges' k-points lie 0.10 Å⁻¹ apart. The least direct gap lies at Γ. Here k is in the reciprocal axes of the conventional cell."]}, "run_times": {"relaxation_and_ground_state": ["The learned potential PET-MAD, first guess at the structure, which DFT may not use (8 atoms): 15 s on 4 vCPUs (AMD EPYC).", "r²SCAN+rVV10 single point, 5 runs (8 atoms): from 11 s (60 k-points, light settings) to 25 s (144 k-points) on 4 vCPUs (AMD EPYC), summing to 86 s.", "r²SCAN+rVV10 single point (8 atoms, 6×6×6 k-mesh): 14 s on 16 vCPUs (AMD EPYC).", "r²SCAN+rVV10 relaxation (8 atoms, 75 k-points, 7 steps): 13 s on 16 vCPUs (AMD EPYC).", "r²SCAN+rVV10 single point with band energies (8 atoms, 100 k-points, bands at 147 k-points): 17 s on 16 vCPUs (AMD EPYC).", "r²SCAN+rVV10 single point with band energies, 3 runs (8 atoms, 100 k-points): from 20 s (bands at 13 k-points) to 26 s (bands at 15 k-points) on 4 vCPUs (AMD EPYC), summing to 71 s.", "r²SCAN+rVV10+SOC single point with band energies, 2 runs (8 atoms, 60 k-points): 14 s (bands at 10 k-points) and 20 s (with a search for the band edges over many further k-points) on 16 vCPUs (AMD EPYC).", "Together these used 32 vCPU-minutes."]}}